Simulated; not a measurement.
{"formula": "NaFe(SO4)2", "space_group": "C2/m", "property": "phonon spectrum", "method": {"name": "harmonic phonons by finite displacements in r²SCAN+U", "program": "The DFT code for the forces and phonopy 4.13 for the interpolation, with our own scripts for the force constants and sums", "known_error": "In our tests of r²SCAN on magnetic insulators, mostly with a U, the highest optical frequency at Γ, without any longitudinal shift, was typically 1% from the measured one and at worst 35% (17 crystals), and the entropy, which lacks the spins' part, up to 22% too low (4)."}, "notes": ["The force constants are from frozen waves at 8 distinct wavevectors, on a superlattice that is at least 9 Å across.", "Its magnetic state has less symmetry than its space group, as has any distortion that comes with it, which can split modes, and where it makes two kinds of one named point, the softer is listed.", "The LO–TO splitting is from Born charges and ε∞ found by perturbation theory with PBEsol+U, on the crystal as relaxed in PBEsol+U, with a U of 3.5 eV on Fe, so the longitudinal modes and the highest frequency are less sure than the rest.", "The sums over the modes are given whether or not the crystal survives to each temperature, and leave out anharmonicity, thermal expansion and the spins' part.", "An instability between the calculated wavevectors could be missed, as could a weak one to a uniform strain.", "The Debye temperature is that of a Debye spectrum with the same mean frequency, and can lie far from the usual one, which rests on the sound waves.", "Wavevectors q are in the reciprocal axes of the conventional cell.", "The remaining notes are on the crystal's structure and ground state.", "In our tests on oxides, the gap in r²SCAN with a U missed measured ones by 0.5 eV on average, and was about as often too wide as too narrow.", "r²SCAN+U can choose the wrong magnetic order, or give one to a crystal that really has none."], "caution": "Some of these results are doubtful; see the notes after them.", "structure": {"cell": {"a": 8.019, "b": 5.2, "c": 7.09, "beta": 91.52}, "sites": [["Na", "2a", 0, 0, 0], ["Fe", "2c", 0, 0, 0.5], ["S", "4i", 0.3601, 0, 0.723], ["O", "4i", 0.2406, 0, 0.5599], ["O", "4i", 0.2824, 0, 0.9036], ["O", "8j", 0.0313, 0.2672, 0.2947]], "relaxed_in": "r²SCAN+U (U = 2.5 eV on Fe)", "starting_structure": "a calculated one from the Materials Project"}, "values": {"has_imaginary_modes": false, "highest_frequency_cm-1": 1306, "optical_frequencies_at_gamma_cm-1": [78, 99, 121, 136, 139, 154, 166, 185, 195, 211, 247, 248, 248, 312, 369, 437, 439, 466, 476, 576, 587, 593, 600, 664, 664, 987, 993, 994, 1002, 1045, 1053, 1238, 1302], "frequencies_at_zone_boundary_cm-1": {"q = (1, 0, 1/2)": [33, 90, 93, 101, 125, 129, 141, 155, 182, 182, 188, 214, 230, 233, 252, 260, 264, 345, 436, 450, 453, 494, 577, 590, 595, 600, 659, 678, 997, 1001, 1005, 1006, 1069, 1160, 1250, 1290], "q = (0, 0, 1/2)": [36, 42, 59, 66, 106, 114, 130, 139, 163, 165, 178, 198, 222, 242, 250, 262, 315, 393, 438, 440, 465, 476, 578, 586, 594, 599, 662, 681, 988, 993, 995, 1002, 1053, 1060, 1303, 1306], "q = (1, 0, 0)": [52, 59, 67, 108, 118, 130, 153, 170, 172, 179, 193, 210, 218, 242, 261, 262, 263, 347, 437, 448, 450, 496, 580, 586, 593, 603, 666, 673, 996, 1003, 1003, 1010, 1066, 1168, 1254, 1284], "q = (1/2, 1/2, 1/2)": [69, 98, 100, 112, 136, 139, 151, 168, 176, 187, 195, 216, 226, 240, 244, 269, 277, 356, 429, 432, 473, 486, 571, 591, 598, 608, 663, 668, 987, 988, 1027, 1029, 1043, 1164, 1266, 1268], "q = (1/2, 1/2, 0)": [72, 83, 97, 117, 124, 137, 151, 163, 178, 183, 210, 224, 225, 240, 243, 272, 275, 363, 430, 431, 471, 488, 572, 590, 601, 608, 653, 674, 987, 989, 1022, 1027, 1048, 1179, 1262, 1266]}, "dispersion_cm-1": {"(ζ, 0, 0)": {"ζ = 0": [0, 0, 0, 78, 99, 121, 136, 139, 155, 166, 185, 195, 212, 247, 249, 312, 317, 383, 437, 449, 466, 476, 587, 590, 593, 600, 664, 664, 987, 994, 1002, 1005, 1053, 1168, 1249, 1302], "ζ = 1/2*": [49, 56, 79, 79, 91, 129, 132, 147, 162, 177, 189, 203, 212, 235, 261, 275, 314, 354, 440, 450, 455, 489, 579, 582, 591, 611, 661, 677, 986, 1005, 1005, 1011, 1051, 1174, 1252, 1292], "ζ = 1": [52, 59, 67, 108, 118, 130, 153, 170, 172, 179, 193, 210, 218, 242, 261, 262, 263, 347, 437, 448, 450, 496, 580, 586, 593, 603, 666, 673, 996, 1003, 1003, 1010, 1066, 1168, 1254, 1284]}, "(0, ζ, 0)": {"ζ = 0": [0, 0, 0, 87, 99, 121, 136, 139, 154, 166, 185, 207, 211, 248, 249, 312, 338, 369, 437, 439, 476, 480, 576, 587, 593, 602, 664, 664, 987, 993, 1002, 1045, 1053, 1152, 1238, 1302], "ζ = 1/2*": [75, 96, 106, 121, 124, 148, 156, 166, 169, 189, 201, 215, 216, 222, 266, 271, 307, 336, 430, 433, 468, 490, 566, 586, 604, 607, 661, 667, 983, 996, 1026, 1045, 1048, 1160, 1256, 1271], "ζ = 1": [52, 59, 67, 108, 118, 130, 153, 170, 172, 179, 193, 210, 218, 242, 261, 262, 263, 347, 437, 448, 450, 496, 580, 586, 593, 603, 666, 673, 996, 1003, 1003, 1010, 1066, 1168, 1254, 1284]}, "(0, 0, ζ)": {"ζ = 0": [0, 0, 0, 78, 99, 121, 136, 139, 166, 173, 185, 195, 231, 247, 249, 250, 312, 390, 437, 441, 466, 476, 577, 587, 593, 600, 664, 677, 987, 994, 995, 1002, 1053, 1057, 1300, 1302], "ζ = 1/4*": [28, 37, 44, 55, 112, 121, 124, 141, 165, 173, 176, 198, 226, 243, 250, 257, 314, 392, 437, 440, 465, 476, 578, 587, 593, 600, 663, 679, 987, 994, 995, 1002, 1053, 1059, 1301, 1304], "ζ = 1/2": [36, 42, 59, 66, 106, 114, 130, 139, 163, 165, 178, 198, 222, 242, 250, 262, 315, 393, 438, 440, 465, 476, 578, 586, 594, 599, 662, 681, 988, 993, 995, 1002, 1053, 1060, 1303, 1306]}}, "density_of_states": {"bin_width_cm-1": 100, "percent_of_modes": [8, 22, 16, 4, 11, 8, 9, 0, 0, 5, 9, 3, 5, 0]}, "mean_frequency_cm-1": 488, "mean_frequency_by_element_cm-1": {"Na": 145, "Fe": 242, "S": 682, "O": 513}, "debye_temperature_of_the_mean_frequency_K": 936, "widest_gap_cm-1": 302, "branch_groups": [{"branches": 18, "range_cm-1": [0, 397], "kinetic_energy_percent": {"O": 57, "Na": 17, "Fe": 16, "S": 11}}, {"branches": 4, "range_cm-1": [429, 496], "kinetic_energy_percent": {"O": 97}}, {"branches": 4, "range_cm-1": [565, 613], "kinetic_energy_percent": {"O": 73, "S": 25}}, {"branches": 2, "range_cm-1": [653, 681], "kinetic_energy_percent": {"O": 75, "S": 23}}, {"branches": 6, "range_cm-1": [983, 1181], "kinetic_energy_percent": {"O": 72, "S": 28}}, {"branches": 2, "range_cm-1": [1238, 1306], "kinetic_energy_percent": {"O": 58, "S": 42}}], "zero_point_energy_meV_per_atom": 90.7, "vibrational_free_energy_meV_per_atom": {"50 K": 90, "100 K": 89, "200 K": 80, "298 K": 64, "600 K": -15, "1000 K": -171}, "vibrational_entropy_J_per_K_mol_atoms": {"50 K": 1.5, "100 K": 5.2, "200 K": 12.3, "298 K": 18.2, "600 K": 31.5, "1000 K": 43.0}, "isochoric_heat_capacity_J_per_K_mol_atoms": {"50 K": 3.2, "100 K": 7.6, "200 K": 13.0, "298 K": 16.4, "600 K": 21.4, "1000 K": 23.5}, "isochoric_specific_heat_at_298_K_J_per_g_K": 0.726, "mean_on_site_force_constant_N_per_m": {"Na": 34, "Fe": 251, "S": 1217, "O": 368}, "rms_displacement_along_one_axis_at_298_K_Å": null, "rms_displacement_along_one_axis_at_0_K_Å": null, "rms_displacement_by_axis_at_298_K_Å": null}, "ground_state": {"method": "r²SCAN+U", "program": "dft", "energy_above_hull_meV_per_atom": 0, "magnetic_order": "antiferromagnetic"}, "notes_on_the_results": {"notes": ["No mode is imaginary at the wavevectors that were calculated. Between them the interpolation dips to 23i cm⁻¹ in a few modes, which is probably its own error. Calculated directly at q = (2/5, 0, −2/5), where it gave 21i, the lowest mode is 15 cm⁻¹.", "The optical frequencies at Γ are without the shift of the longitudinal modes, which takes none above the highest.", "The zone's boundary is listed only where a wave doubles the cell. The softest mode there has 56% of its kinetic energy on O and 40% on Na. Na moves furthest.", "The displacements are unsettled and may be far off, and the sums at 50 to 200 K are less sure than the rest, since they rest on the longest waves, which the interpolation makes too soft.", "The forces are those of its calculated antiferromagnetic order at 0 K.", "The dispersion's lines are in the reciprocal axes of the conventional cell, and run from Γ up to the wave that doubles the primitive cell. A point with * is interpolated, which is least sure for the lowest branches, and can make a real mode imaginary. At ζ = 0 the longitudinal modes have their shift for that direction. On a superlattice under 10 Å across, a low mode with * can be off by half or more, as one was in our test of HfVGe. The moments make some equivalent directions unlike. Each line is only one of those, and its indices don't say which. Here the interpolation may well make the lowest modes too soft."]}, "run_times": {"this_property": ["r²SCAN+U single point, 197 runs (spin-polarised): from 10 s (24 atoms, 96 k-points) to 97 s (48 atoms, 48 k-points) on 16 vCPUs (AMD EPYC), summing to 2.1 h.", "PBEsol+U single point (24 atoms, 32 k-points, spin-polarised): 23 s on 4 vCPUs (Intel Xeon).", "PBEsol+U single point (24 atoms, 144 k-points, spin-polarised): 16 s on 16 vCPUs (AMD EPYC).", "PBEsol+U relaxation (24 atoms, 32 k-points, spin-polarised, 7 steps): 19 s on 16 vCPUs (AMD EPYC).", "PBEsol+U single point with band energies, 3 runs (24 atoms, 144 k-points, spin-polarised): from 17 s (bands at 30 k-points) to 32 s (bands at 133 k-points) on 16 vCPUs (AMD EPYC), summing to 73 s.", "PBEsol+U DFPT permittivity and Born charges with their ground state (24 atoms, 60 k-points, further k-points of its own for the field's response, spin-polarised): 48 s on 16 vCPUs (AMD EPYC).", "phonopy, phonon spectrum and thermal properties from given force constants (12 atoms): 8 s on 4 vCPUs (AMD EPYC).", "phonopy, phonon density of states from given force constants (12 atoms): 4 s on 4 vCPUs (AMD EPYC).", "phonopy, phonon dispersion from given force constants (12 atoms): 2 s on 4 vCPUs (AMD EPYC).", "Together these used 34 vCPU-hours."]}}